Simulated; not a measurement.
{"material": "amorphous SiO₂/largely crystalline HfO₂ with an oxide layer of 75% Lu and 25% Dy", "family": "dipole layers between amorphous silica and largely crystalline hafnia", "design": {"dopant": "Dy", "codopant": "Lu", "share": 75}, "added_cations_1e14_per_cm2": {"Dy": 1.81, "Lu": 5.44}, "method": "Learned potentials made this structure. NEP89 quenched the two films, and PET-MAD relaxed them, and then, with every mass set to 25 u, melted the middle of the stack at 5000 K, held it at 3200 K for 4.5 ps, cooled it to 1400 K in 9 ps and then to 100 K, and relaxed it. r²SCAN in our DFT code at 500 eV (PAW, Γ point, dipole correction) then relaxed it for up to 12 steps, towards 0.12 eV/Å. Atoms tagged 0 stayed where the potentials put them, and those tagged 2 moved as one body. The undoped stacks' and crystalline oxides' values were calculated beforehand in our DFT code, with the same PAW files. A threshold shift is the vacuum step of a blank, which is the same stack with a layer of HfO₂, less this stack's. The learned potential is poor for open 4f shells, so it melted Y in place of Dy, and only the DFT relaxation tells the two apart. There Dy is trivalent, with its 4f electrons held in the core, so their levels are left out of the gap.", "check_against_measurements": "This method missed its check: for six elements, differences between mean shifts were 0.32 V off, where 0.25 was allowed and predicting no change gives 0.44. That supports a large change's direction, and not its size. The other quantities are unchecked. Measured with Dy alone, in other stacks: about −0.25 V from a 1 nm cap, of which an unknown share reached the interface (Van Elshocht et al., Journal of Vacuum Science and Technology B 27, 209, 2009). No measured shift was compared for Lu.", "limits": "There is no silicon channel, gate metal or fixed charge, and the layer was put at the interface by hand. The potentials have no explicit long-range electrostatics. PET-MAD's energies favour large dipoles more than r²SCAN's do, so it probably exaggerates differences between layers. The slab's free faces can set its gap. The melt's height is fixed by an assumed volume for each oxide, which the added thickness mostly repeats.", "note": "This is one small glass. Its step scatters from glass to glass by 0.6 to 1.2 V, depending on the layer, so only the mean of many is a prediction. A state's shares are as our DFT code divides it among the atoms, and another division would give other shares.", "caution": "Some of these results are doubtful; see the notes after them.", "zero_of_the_shifts": "The blank only adds HfO₂ to HfO₂, which should shift nothing, yet its vacuum step lies 0.26 ± 0.05 V from that of the stack with no layer, for an unknown cause. So the zero of these shifts is unsure by about that much, and those from the blank were mostly more negative than the measured ones.", "threshold_shift_of_all_cells_V": {"mean": -0.384, "standard_error": 0.072, "cells": 127, "mean_from_the_stack_with_no_layer": -0.117}, "r2SCAN": {"vacuum_step_hafnia_less_silica_eV": -1.334, "slab_gap_eV": 4.21, "highest_filled_state_shares": {"O": 0.9, "Si": 0.01, "Hf": 0.01, "Dy": 0.01, "Lu": 0.08}, "lowest_empty_state_shares": {"O": 0.39, "Si": 0.0, "Hf": 0.61, "Dy": 0.0, "Lu": 0.0}, "threshold_shift_V": -0.356, "largest_force_left_eV_per_angstrom": 0.088, "dopants": {"Dy": {"effective_coordination_number": 5.28, "oxygen_bond_angstrom": 2.268, "share_of_its_oxygens_on_Si": 0.67, "share_of_its_oxygens_on_Hf": 0.17}, "Lu": {"effective_coordination_number": 4.91, "oxygen_bond_angstrom": 2.198, "share_of_its_oxygens_on_Si": 0.55, "share_of_its_oxygens_on_Hf": 0.41}}, "Si_O_Si_bridges": 42, "oxygens_on_one_Si": 12, "O_O_bonds": 0}, "structure_from_the_learned_potentials": {"cell_angstrom": [10.5, 10.5, 29.0], "elements": "O O O O O O O O O Si O O Si Si O Si Si Si O O O O O O O Si O O O O O Si O O O O O O O O O O Si Si Si O Si O O O Si O O O Si Si O O Si Si Si O Si O Si Si O O Si O Si Si O Hf O O O O O O O Hf Hf O O O Hf Hf O Hf O O O Hf Hf O Hf O O O Hf O O O O O O Hf O O O O Hf O O Hf O Hf Hf O O O O Hf O Hf O O O O O Hf O Hf Hf O Hf Hf O Hf O Hf O O O O O O Dy O Lu Dy O O O Lu Lu Lu O Lu O O Lu O", "tags": "10010001001010111010110111011000110111100011001000000010111011111011000022212112122111212112221111111212121121222111112212211211122222122122212211111111111111111111", "positions_angstrom": [[2.093, 2.214, 10.312], [7.977, 2.748, 6.814], [0.426, 9.484, 7.396], [3.648, 0.009, 12.48], [2.584, 2.646, 5.686], [4.185, 0.449, 6.147], [9.515, 9.741, 5.209], [1.359, 5.638, 9.628], [2.039, 4.202, 7.712], [7.746, 1.691, 8.009], [5.142, 1.439, 14.173], [6.371, 1.012, 7.552], [3.153, 1.804, 9.148], [0.568, 9.525, 5.77], [5.58, 5.232, 13.465], [5.113, 4.456, 9.339], [1.279, 5.739, 11.213], [9.56, 9.828, 8.184], [6.603, 10.142, 9.992], [1.297, 8.131, 5.272], [8.53, 6.323, 9.94], [4.043, 0.537, 9.619], [8.597, 4.931, 5.572], [8.802, 8.093, 11.815], [7.537, 2.035, 9.622], [1.78, 5.218, 15.144], [0.085, 3.268, 6.184], [7.905, 5.353, 12.197], [5.328, 4.767, 10.962], [8.351, 9.051, 7.428], [9.152, 0.88, 8.014], [5.559, 10.349, 6.805], [1.122, 1.949, 12.901], [10.328, 5.957, 11.809], [2.138, 6.81, 7.448], [0.257, 9.754, 12.295], [9.727, 9.464, 9.757], [5.994, 1.465, 11.766], [1.926, 4.361, 11.864], [9.245, 4.48, 8.156], [2.243, 1.184, 7.838], [7.773, 6.522, 7.523], [8.854, 6.509, 11.5], [5.389, 8.42, 12.203], [9.147, 3.828, 6.648], [1.614, 5.299, 5.389], [4.589, 1.282, 12.674], [8.038, 7.598, 5.187], [1.598, 0.23, 5.436], [6.657, 4.666, 8.783], [1.607, 3.85, 6.194], [4.051, 5.562, 8.706], [10.165, 6.702, 6.552], [6.602, 9.758, 5.666], [7.159, 0.933, 10.786], [1.216, 6.734, 6.113], [2.099, 6.666, 14.326], [6.258, 9.354, 13.178], [5.072, 9.793, 9.584], [2.69, 1.112, 6.269], [6.309, 5.547, 12.06], [2.298, 6.891, 11.654], [9.455, 9.539, 11.374], [4.627, 8.776, 10.771], [2.114, 2.668, 11.907], [8.066, 5.465, 8.704], [4.327, 3.027, 9.049], [8.445, 0.347, 11.632], [8.619, 6.443, 6.15], [5.19, 9.317, 8.037], [2.451, 5.576, 8.46], [8.099, 9.102, 5.816], [5.561, 3.966, 21.996], [4.091, 7.467, 23.383], [2.796, 2.22, 23.758], [1.966, 5.74, 20.016], [5.238, 9.216, 23.809], [7.04, 5.684, 20.046], [9.642, 4.158, 17.796], [8.091, 3.968, 21.806], [7.042, 3.894, 18.073], [6.678, 5.716, 22.287], [1.427, 2.22, 22.284], [6.482, 0.451, 18.346], [9.573, 5.914, 19.649], [1.696, 7.646, 18.232], [1.428, 9.218, 22.281], [0.577, 5.836, 18.15], [10.489, 2.216, 23.81], [2.595, 0.448, 19.626], [1.686, 9.244, 20.274], [2.796, 9.221, 23.756], [2.795, 5.722, 23.757], [4.091, 0.466, 23.386], [8.391, 4.006, 19.549], [4.866, 2.328, 16.8], [2.841, 3.796, 19.71], [1.604, 3.845, 18.166], [3.079, 4.341, 14.646], [4.579, 4.337, 18.913], [5.605, 8.992, 18.003], [2.841, 7.468, 21.799], [9.136, 9.308, 19.079], [5.236, 5.716, 23.809], [1.494, 2.219, 20.179], [8.046, 5.719, 23.763], [6.997, 2.318, 20.194], [5.594, 2.371, 18.538], [0.311, 3.969, 21.997], [1.644, 9.535, 14.81], [0.312, 7.469, 21.996], [10.49, 9.218, 23.809], [9.342, 7.468, 23.389], [1.581, 0.663, 17.965], [3.985, 1.981, 19.656], [5.877, 5.676, 18.196], [4.337, 8.326, 16.498], [8.572, 8.301, 16.173], [4.09, 3.966, 23.387], [8.091, 0.468, 21.804], [7.204, 7.478, 17.936], [8.047, 2.22, 23.764], [8.093, 7.467, 21.805], [0.396, 2.228, 17.987], [10.32, 1.982, 16.085], [6.678, 2.218, 22.289], [9.027, 9.934, 15.021], [6.827, 9.091, 20.163], [4.749, 7.178, 18.934], [2.841, 0.468, 21.8], [5.563, 0.468, 21.997], [9.344, 0.467, 23.387], [0.312, 0.468, 21.993], [1.426, 5.72, 22.283], [2.948, 7.716, 19.697], [5.238, 2.217, 23.813], [6.679, 9.218, 22.286], [8.018, 0.371, 19.675], [5.565, 7.467, 21.996], [9.341, 3.967, 23.39], [8.047, 9.22, 23.762], [8.326, 7.562, 19.677], [2.838, 3.968, 21.802], [10.488, 5.718, 23.811], [4.305, 7.726, 13.257], [3.966, 9.566, 19.071], [6.674, 9.312, 16.17], [7.814, 7.094, 14.952], [2.262, 8.883, 12.809], [5.584, 5.593, 16.245], [7.01, 0.382, 14.648], [5.334, 3.478, 15.131], [3.706, 2.638, 12.334], [9.291, 1.963, 19.203], [7.478, 2.556, 15.033], [3.494, 5.609, 12.978], [5.739, 7.412, 15.044], [2.258, 8.002, 16.191], [2.004, 5.812, 16.632], [9.132, 3.709, 15.725], [9.975, 7.107, 16.991], [6.232, 7.114, 11.69], [0.279, 0.558, 14.367], [0.32, 4.625, 14.921]]}, "structure_after_r2SCAN": {"cell_angstrom": [10.5, 10.5, 29.0], "elements": "O O O O O O O O O Si O O Si Si O Si Si Si O O O O O O O Si O O O O O Si O O O O O O O O O O Si Si Si O Si O O O Si O O O Si Si O O Si Si Si O Si O Si Si O O Si O Si Si O Hf O O O O O O O Hf Hf O O O Hf Hf O Hf O O O Hf Hf O Hf O O O Hf O O O O O O Hf O O O O Hf O O Hf O Hf Hf O O O O Hf O Hf O O O O O Hf O Hf Hf O Hf Hf O Hf O Hf O O O O O O Dy O Lu Dy O O O Lu Lu Lu O Lu O O Lu O", "tags": "10010001001010111010110111011000110111100011001000000010111011111011000022212112122111212112221111111212121121222111112212211211122222122122212211111111111111111111", "positions_angstrom": [[2.104, 2.243, 10.294], [7.977, 2.748, 6.814], [0.426, 9.484, 7.396], [3.665, 0.045, 12.44], [2.584, 2.646, 5.686], [4.185, 0.449, 6.147], [9.515, 9.741, 5.209], [1.333, 5.639, 9.601], [2.039, 4.202, 7.712], [7.746, 1.691, 8.009], [5.144, 1.476, 14.158], [6.371, 1.012, 7.552], [3.159, 1.819, 9.137], [0.568, 9.525, 5.77], [5.618, 5.311, 13.443], [5.115, 4.464, 9.336], [1.299, 5.779, 11.181], [9.56, 9.828, 8.184], [6.6, 10.158, 9.994], [1.297, 8.131, 5.272], [8.562, 6.331, 9.926], [4.056, 0.56, 9.602], [8.597, 4.931, 5.572], [8.816, 8.117, 11.805], [7.539, 2.049, 9.614], [1.759, 5.316, 15.036], [0.085, 3.268, 6.184], [7.928, 5.378, 12.169], [5.332, 4.797, 10.957], [8.351, 9.051, 7.428], [9.152, 0.88, 8.014], [5.559, 10.349, 6.805], [1.13, 2.019, 12.863], [10.359, 5.999, 11.802], [2.138, 6.81, 7.448], [0.278, 9.798, 12.267], [9.733, 9.465, 9.752], [6.01, 1.504, 11.761], [1.96, 4.406, 11.825], [9.245, 4.48, 8.156], [2.243, 1.184, 7.838], [7.773, 6.522, 7.523], [8.883, 6.535, 11.484], [5.419, 8.458, 12.154], [9.147, 3.828, 6.648], [1.614, 5.299, 5.389], [4.598, 1.317, 12.657], [8.038, 7.598, 5.187], [1.598, 0.23, 5.436], [6.657, 4.666, 8.783], [1.607, 3.85, 6.194], [4.051, 5.562, 8.706], [10.165, 6.702, 6.552], [6.602, 9.758, 5.666], [7.164, 0.95, 10.779], [1.216, 6.734, 6.113], [2.102, 6.762, 14.23], [6.297, 9.403, 13.106], [5.071, 9.812, 9.573], [2.69, 1.112, 6.269], [6.335, 5.588, 12.027], [2.333, 6.934, 11.57], [9.467, 9.564, 11.367], [4.618, 8.786, 10.743], [2.136, 2.721, 11.875], [8.066, 5.465, 8.704], [4.337, 3.036, 9.043], [8.453, 0.367, 11.62], [8.619, 6.443, 6.15], [5.19, 9.317, 8.037], [2.451, 5.576, 8.46], [8.099, 9.102, 5.816], [5.61, 4.075, 21.913], [4.14, 7.575, 23.3], [2.845, 2.328, 23.675], [1.996, 5.846, 19.943], [5.287, 9.325, 23.726], [7.077, 5.795, 19.965], [9.687, 4.262, 17.734], [8.14, 4.077, 21.723], [7.084, 4.002, 17.992], [6.727, 5.825, 22.204], [1.476, 2.328, 22.2], [6.508, 0.565, 18.27], [9.605, 6.002, 19.608], [1.756, 7.732, 18.152], [1.477, 9.327, 22.198], [0.618, 5.935, 18.115], [10.538, 2.325, 23.727], [2.623, 0.556, 19.533], [1.723, 9.355, 20.19], [2.846, 9.33, 23.673], [2.844, 5.831, 23.674], [4.14, 0.575, 23.303], [8.427, 4.107, 19.474], [4.836, 2.453, 16.761], [2.881, 3.898, 19.633], [1.66, 3.947, 18.084], [3.072, 4.436, 14.581], [4.626, 4.446, 18.876], [5.638, 9.096, 17.928], [2.89, 7.577, 21.716], [9.142, 9.415, 18.957], [5.285, 5.824, 23.726], [1.52, 2.327, 20.093], [8.095, 5.828, 23.68], [7.036, 2.427, 20.117], [5.624, 2.486, 18.468], [0.36, 4.078, 21.914], [1.695, 9.597, 14.743], [0.361, 7.577, 21.913], [10.539, 9.327, 23.726], [9.391, 7.576, 23.306], [1.612, 0.772, 17.874], [4.013, 2.086, 19.579], [5.907, 5.777, 18.134], [4.389, 8.384, 16.423], [8.603, 8.396, 16.134], [4.139, 4.074, 23.304], [8.14, 0.577, 21.721], [7.226, 7.569, 17.854], [8.097, 2.329, 23.681], [8.142, 7.576, 21.722], [0.439, 2.342, 17.913], [10.337, 2.093, 16.013], [6.728, 2.327, 22.206], [9.064, 10.031, 14.97], [6.87, 9.195, 20.082], [4.796, 7.295, 18.875], [2.89, 0.577, 21.717], [5.612, 0.577, 21.914], [9.393, 0.575, 23.304], [0.362, 0.577, 21.91], [1.476, 5.828, 22.2], [2.991, 7.833, 19.62], [5.287, 2.326, 23.73], [6.728, 9.326, 22.203], [8.042, 0.478, 19.588], [5.614, 7.576, 21.913], [9.39, 4.076, 23.307], [8.096, 9.329, 23.679], [8.365, 7.658, 19.586], [2.888, 4.077, 21.719], [10.538, 5.827, 23.728], [4.342, 7.774, 13.214], [3.986, 9.678, 18.96], [6.712, 9.408, 16.109], [7.867, 7.166, 14.925], [2.285, 8.904, 12.753], [5.607, 5.656, 16.189], [7.05, 0.452, 14.573], [5.337, 3.541, 15.072], [3.724, 2.678, 12.312], [9.322, 2.058, 19.113], [7.471, 2.644, 14.968], [3.537, 5.665, 12.91], [5.783, 7.464, 14.987], [2.311, 8.079, 16.115], [1.942, 5.908, 16.527], [9.132, 3.808, 15.659], [9.956, 7.216, 17.03], [6.259, 7.148, 11.636], [0.335, 0.626, 14.337], [0.304, 4.723, 14.79]]}, "notes_on_the_results": {"known_limit": "Where our DFT code holds a lanthanide's 4f shell in the core, it uses pslibrary's PAW files with an added f projector. That projector was set by agreement with VASP, so a repeat in VASP isn't wholly independent. "}, "run_times": ["melt and quench of 2 cells with the learned potential PET-MAD, 64 runs (164 atoms): 2,667 to 5,602 s each on 4 vCPUs (AMD EPYC, Intel Xeon).", "r²SCAN relaxation in our DFT code, 127 runs (164 atoms): 112 to 2,844 s each on 16 vCPUs (AMD EPYC, Intel Xeon).", "HSE06 single point in our DFT code, 4 runs (164 atoms): 563 to 2,771 s each on 16 vCPUs (AMD EPYC, Intel Xeon)."]}